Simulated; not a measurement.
{"formula": "TiZn13", "space_group": "C2/m", "property": "orbital make-up of the electronic states", "method": {"name": "r²SCAN, with Löwdin's projections of the states", "program": "our DFT code", "known_error": "In our tests on 61 crystals, our DFT code and VASP agreed within 0.05 eV on a centre and 1 point on a share nine times in ten, but another choice of orbitals often changes a share by 10 to 60% of itself, and typically moves a centre by 0.1 eV, or by 0.3 for an early metal's d and 0.7 for a metal's p."}, "notes": ["Our DFT code projects the states on free atoms' orbitals, made orthogonal by Löwdin's method, and our own script averages over energy, so counts and shares are approximate.", "A shell's centre is the mean energy of the middle 80% of its filled states, over all its element's atoms, and its marks are the means around their 10% and 90% points. Its count includes its share of the bonds, so a formally empty shell has one too.", "In our tests against measurement (in arXiv:1505.05245 and arXiv:2007.11150), r²SCAN put the d states of Zn and Cd 1.6 to 3.2 eV too high.", "Energies are from the Fermi level, and states are counted down to −17 eV. A shell may have gaps between its marks, so its centre is a mean and needn't be a level. Weight in a distant band can pull a mark far out, and the centre too.", "Densities of states are of both spins, and are converged to about 5%, except beside narrow peaks and in dips. Those at the Fermi level are averaged over about 0.1 eV, so beside a steep edge they take in its tail."], "caution": "Some of these results are doubtful; see the notes after them.", "values": {"filled_shells": {"Ti 3d": {"electrons_per_atom": 3.7, "centre_eV": -1.39, "lower_mark_eV": -5.2, "upper_mark_eV": -0.2}, "Zn 3d": {"electrons_per_atom": 10.0, "centre_eV": -7.64, "lower_mark_eV": -8.3, "upper_mark_eV": -7.1}}, "states_at_the_fermi_level_per_eV_per_atom": 0.32, "mean_states_per_eV_per_atom_in_ranges_from_the_fermi_level": {"−1.5 to 0 eV": 0.36, "−0.3 to 0 eV": 0.33, "0 to 0.3 eV": 0.32, "0 to 1.5 eV": 0.32}, "shares_at_the_fermi_level_percent": {"Ti 3d": 33, "Zn 3d": 2, "the rest": 64}, "states_at_the_fermi_level_per_eV_per_atom_of_its_element": {"Ti 3d": 1.49, "Zn 3d": 0.009}}, "structure": {"cell": {"a": 10.772, "b": 7.426, "c": 5.353, "beta": 99.97}, "sites": [["Ti", "2a", 0, 0, 0], ["Zn", "2c", 0, 0, 0.5], ["Zn", "4i", 0.2202, 0, 0.8443], ["Zn", "4i", 0.3869, 0, 0.5557], ["Zn", "8j", 0.0801, 0.3082, 0.8327], ["Zn", "8j", 0.1767, 0.1809, 0.3067]], "relaxed_in": "r²SCAN", "starting_structure": "a calculated one, made by putting other elements into a structure from the Materials Project or the Crystallography Open Database and relaxing it with the learned potential PET-OMat"}, "ground_state": {"method": "r²SCAN", "program": "our DFT code", "energy_above_hull_meV_per_atom": 66, "magnetic_order": "none"}, "notes_on_the_results": {"notes": ["Within 1.5 eV of the Fermi level the density of states, per eV and atom and averaged over about 0.1 eV, is highest (0.43) at −0.35 eV. Within 1.5 eV of the Fermi level it is lowest (0.26) at the upper end of that range.", "The rest of the states lies in shells that aren't named, such as most elements' outer s, or in no orbital, as between the atoms. At the Fermi level it is so large that the named shells are a poor description. Most metals' empty p shells aren't projected on, so their neighbours' counts and shares take in part of that weight."]}, "run_times": {"this_property": ["Our DFT code, r²SCAN single point with density of states (14 atoms, 252 k-points, 1,573-point k-mesh for the density of states): 52 s on 16 vCPUs (AMD EPYC)."]}}